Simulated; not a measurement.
{"material": "amorphous Nb₁O₁.₈₂N₀.₄₅ on 4H-SiC", "family": "amorphous insulators on GaN and silicon carbide", "design": {"channel": "4H-SiC", "host": "Nb", "guest": null, "share": 0.4, "nitrogen": 0.2}, "what": "one periodic stack of amorphous Nb₁O₁.₈₂N₀.₄₅ and 4H-SiC(0001), with two interfaces", "formula": "Nb29C120H24N15O62Si120", "method": "Quenched from the melt with the learned potential PET-MAD, and partly relaxed in r²SCAN with the channel's inner planes held. The barriers use this stack's line-up, HSE06 edges for the channel, and dielectric-dependent PBE0 edges for the vibrating glass. The channel is two mirrored halves, whose backs are capped with hydrogen and face each other across a gap.", "check_against_measurements": {"summary": "Barriers for holes were compared with 18 photoemission values from three groups, mostly of simple oxides on GaN. A change of insulator within one group's values was 0.63 eV off, against 1.03 eV for predicting no change, but among the metal oxides alone it was hardly better than predicting no change. Barriers for electrons failed the same check (1.6 eV off, no better than no change), and oxynitrides, the interface's own dipole and the other properties are unchecked.", "properties": {"barrier for holes": {"bar": "missed, with an error in a change of 0.63 eV, where 0.5 was allowed and predicting no change gives 1.03", "least_change_taken_as_resolved": "0.65 eV"}}, "failed": {"barrier for electrons": "an error in a change of 1.63 eV, against a bar of 0.50 and 1.60 for predicting no change"}}, "known_limit": "Against 12 measured cases on GaN and SiC, ten of this method's conduction edges were within about 0.8 eV, as often high as low. MgO's was about 3 eV too low, and that of an oxide of Al and Ti 1.5 eV too high. So a change in the barrier for electrons between insulators was no better than predicting none.", "caveats": ["By our own rule, a cell is partly crystallised if its cations' strongest Bragg peak is over half a perfect crystal's. Glassy ones have 0.15 to 0.4 of it, and some lie between.", "The hybrid's gaps of these glasses can miss those of real films by about 2 eV either way. Silica's is 9.9 eV against a measured 8.9 (Afanas'ev and Stesmans, 2000), and MgO's barriers on GaN are 2.3 eV for holes and 0.1 for electrons, against a measured 1.2 and 2.8 (Supardan and colleagues, 2019)."], "quench_ps": 13.8, "partly_crystallised": false, "strongest_bragg_peak_of_the_cations": 0.391, "barriers_ev": {"electrons": -0.861, "holes": 1.465}, "r2scan_gap_at_one_k_point_ev": 1.749, "largest_force_left_ev_angstrom": 0.085, "structure_from_learned_potential": {"lattice_angstrom": [[9.228, 5.328, 0.0], [-9.228, 5.328, 0.0], [0.0, 0.0, 47.918]], "sites_fractional": [["Si", 0.9984, 0.5043, 0.5732], ["Si", 0.167, 0.836, 0.5716], ["Si", 0.9959, 0.0046, 0.5719], ["Si", 0.1658, 0.338, 0.5724], ["Si", 0.3325, 0.669, 0.5738], ["Si", 0.3296, 0.1697, 0.572], ["Si", 0.4956, 0.5024, 0.5726], ["Si", 0.6681, 0.8394, 0.5727], ["Si", 0.5012, 0.0068, 0.5721], ["Si", 0.6649, 0.337, 0.5725], ["Si", 0.8321, 0.6677, 0.5719], ["Si", 0.833, 0.1719, 0.5714], ["C", 0.167, 0.6694, 0.5597], ["C", 0.3326, 0.0027, 0.5588], ["C", 0.1639, 0.1706, 0.5585], ["C", 0.3322, 0.5044, 0.559], ["C", 0.4985, 0.8359, 0.5602], ["C", 0.498, 0.3367, 0.5595], ["C", 0.6648, 0.6695, 0.5599], ["C", 0.8314, 0.0041, 0.5583], ["C", 0.6664, 0.1713, 0.5585], ["C", 0.8323, 0.502, 0.5586], ["C", 0.9995, 0.8365, 0.5592], ["C", 0.9995, 0.3382, 0.5589], ["Si", 0.1668, 0.6668, 0.5198], ["Si", 0.3332, 0.0004, 0.5195], ["Si", 0.1661, 0.1675, 0.5195], ["Si", 0.333, 0.5008, 0.5197], ["Si", 0.4995, 0.8335, 0.5201], ["Si", 0.4997, 0.3341, 0.5198], ["Si", 0.6662, 0.667, 0.5199], ["Si", 0.8331, 0.0008, 0.5193], ["Si", 0.6667, 0.1676, 0.5194], ["Si", 0.8333, 0.4999, 0.5196], ["Si", 0.0001, 0.8339, 0.5196], ["Si", 0.9998, 0.3343, 0.5196], ["C", 0.1667, 0.5, 0.5063], ["C", 0.3333, 0.8333, 0.5063], ["C", 0.1667, 1.0, 0.5063], ["C", 0.3333, 0.3333, 0.5063], ["C", 0.5, 0.6667, 0.5063], ["C", 0.5, 0.1667, 0.5063], ["C", 0.6667, 0.5, 0.5063], ["C", 0.8333, 0.8333, 0.5063], ["C", 0.6667, 1.0, 0.5063], ["C", 0.8333, 0.3333, 0.5063], ["C", 0.0, 0.6667, 0.5063], ["C", 0.0, 0.1667, 0.5063], ["Si", 0.1667, 0.5, 0.4668], ["Si", 0.3333, 0.8333, 0.4668], ["Si", 0.1667, 1.0, 0.4668], ["Si", 0.3333, 0.3333, 0.4668], ["Si", 0.5, 0.6667, 0.4668], ["Si", 0.5, 0.1667, 0.4668], ["Si", 0.6667, 0.5, 0.4668], ["Si", 0.8333, 0.8333, 0.4668], ["Si", 0.6667, 1.0, 0.4668], ["Si", 0.8333, 0.3333, 0.4668], ["Si", 0.0, 0.6667, 0.4668], ["Si", 0.0, 0.1667, 0.4668], ["C", 0.1667, 0.6667, 0.4536], ["C", 0.3333, 0.0, 0.4536], ["C", 0.1667, 0.1667, 0.4536], ["C", 0.3333, 0.5, 0.4536], ["C", 0.5, 0.8333, 0.4536], ["C", 0.5, 0.3333, 0.4536], ["C", 0.6667, 0.6667, 0.4536], ["C", 0.8333, 0.0, 0.4536], ["C", 0.6667, 0.1667, 0.4536], ["C", 0.8333, 0.5, 0.4536], ["C", 0.0, 0.8333, 0.4536], ["C", 0.0, 0.3333, 0.4536], ["Si", 0.1667, 0.6667, 0.4142], ["Si", 0.3333, 0.0, 0.4142], ["Si", 0.1667, 0.1667, 0.4142], ["Si", 0.3333, 0.5, 0.4142], ["Si", 0.5, 0.8333, 0.4142], ["Si", 0.5, 0.3333, 0.4142], ["Si", 0.6667, 0.6667, 0.4142], ["Si", 0.8333, 0.0, 0.4142], ["Si", 0.6667, 0.1667, 0.4142], ["Si", 0.8333, 0.5, 0.4142], ["Si", 0.0, 0.8333, 0.4142], ["Si", 0.0, 0.3333, 0.4142], ["C", 1.0, 0.5, 0.4012], ["C", 0.1667, 0.8333, 0.4012], ["C", 0.0, 0.0, 0.4012], ["C", 0.1667, 0.3333, 0.4012], ["C", 0.3333, 0.6667, 0.4012], ["C", 0.3333, 0.1667, 0.4012], ["C", 0.5, 0.5, 0.4012], ["C", 0.6667, 0.8333, 0.4012], ["C", 0.5, 1.0, 0.4012], ["C", 0.6667, 0.3333, 0.4012], ["C", 0.8333, 0.6667, 0.4012], ["C", 0.8333, 0.1667, 0.4012], ["Si", 1.0, 0.5, 0.3617], ["Si", 0.1667, 0.8333, 0.3617], ["Si", 0.0, 0.0, 0.3617], ["Si", 0.1667, 0.3333, 0.3617], ["Si", 0.3333, 0.6667, 0.3617], ["Si", 0.3333, 0.1667, 0.3617], ["Si", 0.5, 0.5, 0.3617], ["Si", 0.6667, 0.8333, 0.3617], ["Si", 0.5, 1.0, 0.3617], ["Si", 0.6667, 0.3333, 0.3617], ["Si", 0.8333, 0.6667, 0.3617], ["Si", 0.8333, 0.1667, 0.3617], ["C", 0.1667, 0.6667, 0.3486], ["C", 0.3333, 0.0, 0.3486], ["C", 0.1667, 0.1667, 0.3486], ["C", 0.3333, 0.5, 0.3486], ["C", 0.5, 0.8333, 0.3486], ["C", 0.5, 0.3333, 0.3486], ["C", 0.6667, 0.6667, 0.3486], ["C", 0.8333, 0.0, 0.3486], ["C", 0.6667, 0.1667, 0.3486], ["C", 0.8333, 0.5, 0.3486], ["C", 0.0, 0.8333, 0.3486], ["C", 0.0, 0.3333, 0.3486], ["H", 0.1667, 0.6667, 0.3262], ["H", 0.3333, 0.0, 0.3262], ["H", 0.1667, 0.1667, 0.3262], ["H", 0.3333, 0.5, 0.3262], ["H", 0.5, 0.8333, 0.3262], ["H", 0.5, 0.3333, 0.3262], ["H", 0.6667, 0.6667, 0.3262], ["H", 0.8333, 0.0, 0.3262], ["H", 0.6667, 0.1667, 0.3262], ["H", 0.8333, 0.5, 0.3262], ["H", 0.0, 0.8333, 0.3262], ["H", 0.0, 0.3333, 0.3262], ["Si", 0.9965, 0.5003, 0.9999], ["Si", 0.1702, 0.835, 0.9985], ["Si", 0.0029, 0.0002, 0.9991], ["Si", 0.1634, 0.3324, 0.0001], ["Si", 0.334, 0.6722, 0.9982], ["Si", 0.3324, 0.1673, 0.0008], ["Si", 0.498, 0.499, 0.0006], ["Si", 0.6674, 0.8289, 0.9993], ["Si", 0.5043, 0.0029, 0.0003], ["Si", 0.6659, 0.3316, 0.0008], ["Si", 0.8288, 0.6605, 0.9995], ["Si", 0.8342, 0.1687, 0.0002], ["C", 0.1659, 0.6671, 0.012], ["C", 0.3349, 0.9999, 0.013], ["C", 0.1655, 0.1668, 0.0137], ["C", 0.3313, 0.5024, 0.012], ["C", 0.5019, 0.834, 0.0125], ["C", 0.4995, 0.3331, 0.0133], ["C", 0.6666, 0.6645, 0.0136], ["C", 0.8344, 0.9993, 0.0119], ["C", 0.6677, 0.1667, 0.0138], ["C", 0.8317, 0.4989, 0.0138], ["C", 0.9995, 0.8305, 0.0114], ["C", 0.9989, 0.3354, 0.0134], ["Si", 0.1666, 0.6668, 0.052], ["Si", 0.3335, 0.9997, 0.0524], ["Si", 0.1662, 0.1666, 0.0526], ["Si", 0.3328, 0.5008, 0.052], ["Si", 0.5003, 0.8332, 0.0522], ["Si", 0.5, 0.3334, 0.0526], ["Si", 0.667, 0.6664, 0.0526], ["Si", 0.8336, 0.9998, 0.052], ["Si", 0.6668, 0.1666, 0.0528], ["Si", 0.8331, 0.5, 0.0527], ["Si", 0.9999, 0.8327, 0.0518], ["Si", 0.9997, 0.3338, 0.0526], ["C", 0.1667, 0.5, 0.0656], ["C", 0.3333, 0.8333, 0.0656], ["C", 0.1667, 1.0, 0.0656], ["C", 0.3333, 0.3333, 0.0656], ["C", 0.5, 0.6667, 0.0656], ["C", 0.5, 0.1667, 0.0656], ["C", 0.6667, 0.5, 0.0656], ["C", 0.8333, 0.8333, 0.0656], ["C", 0.6667, 1.0, 0.0656], ["C", 0.8333, 0.3333, 0.0656], ["C", 0.0, 0.6667, 0.0656], ["C", 0.0, 0.1667, 0.0656], ["Si", 0.1667, 0.5, 0.1051], ["Si", 0.3333, 0.8333, 0.1051], ["Si", 0.1667, 1.0, 0.1051], ["Si", 0.3333, 0.3333, 0.1051], ["Si", 0.5, 0.6667, 0.1051], ["Si", 0.5, 0.1667, 0.1051], ["Si", 0.6667, 0.5, 0.1051], ["Si", 0.8333, 0.8333, 0.1051], ["Si", 0.6667, 1.0, 0.1051], ["Si", 0.8333, 0.3333, 0.1051], ["Si", 0.0, 0.6667, 0.1051], ["Si", 0.0, 0.1667, 0.1051], ["C", 0.1667, 0.6667, 0.1183], ["C", 0.3333, 0.0, 0.1183], ["C", 0.1667, 0.1667, 0.1183], ["C", 0.3333, 0.5, 0.1183], ["C", 0.5, 0.8333, 0.1183], ["C", 0.5, 0.3333, 0.1183], ["C", 0.6667, 0.6667, 0.1183], ["C", 0.8333, 0.0, 0.1183], ["C", 0.6667, 0.1667, 0.1183], ["C", 0.8333, 0.5, 0.1183], ["C", 0.0, 0.8333, 0.1183], ["C", 0.0, 0.3333, 0.1183], ["Si", 0.1667, 0.6667, 0.1576], ["Si", 0.3333, 0.0, 0.1576], ["Si", 0.1667, 0.1667, 0.1576], ["Si", 0.3333, 0.5, 0.1576], ["Si", 0.5, 0.8333, 0.1576], ["Si", 0.5, 0.3333, 0.1576], ["Si", 0.6667, 0.6667, 0.1576], ["Si", 0.8333, 0.0, 0.1576], ["Si", 0.6667, 0.1667, 0.1576], ["Si", 0.8333, 0.5, 0.1576], ["Si", 0.0, 0.8333, 0.1576], ["Si", 0.0, 0.3333, 0.1576], ["C", 1.0, 0.5, 0.1707], ["C", 0.1667, 0.8333, 0.1707], ["C", 0.0, 0.0, 0.1707], ["C", 0.1667, 0.3333, 0.1707], ["C", 0.3333, 0.6667, 0.1707], ["C", 0.3333, 0.1667, 0.1707], ["C", 0.5, 0.5, 0.1707], ["C", 0.6667, 0.8333, 0.1707], ["C", 0.5, 1.0, 0.1707], ["C", 0.6667, 0.3333, 0.1707], ["C", 0.8333, 0.6667, 0.1707], ["C", 0.8333, 0.1667, 0.1707], ["Si", 1.0, 0.5, 0.2102], ["Si", 0.1667, 0.8333, 0.2102], ["Si", 0.0, 0.0, 0.2102], ["Si", 0.1667, 0.3333, 0.2102], ["Si", 0.3333, 0.6667, 0.2102], ["Si", 0.3333, 0.1667, 0.2102], ["Si", 0.5, 0.5, 0.2102], ["Si", 0.6667, 0.8333, 0.2102], ["Si", 0.5, 1.0, 0.2102], ["Si", 0.6667, 0.3333, 0.2102], ["Si", 0.8333, 0.6667, 0.2102], ["Si", 0.8333, 0.1667, 0.2102], ["C", 0.1667, 0.6667, 0.2233], ["C", 0.3333, 0.0, 0.2233], ["C", 0.1667, 0.1667, 0.2233], ["C", 0.3333, 0.5, 0.2233], ["C", 0.5, 0.8333, 0.2233], ["C", 0.5, 0.3333, 0.2233], ["C", 0.6667, 0.6667, 0.2233], ["C", 0.8333, 0.0, 0.2233], ["C", 0.6667, 0.1667, 0.2233], ["C", 0.8333, 0.5, 0.2233], ["C", 0.0, 0.8333, 0.2233], ["C", 0.0, 0.3333, 0.2233], ["H", 0.1667, 0.6667, 0.2457], ["H", 0.3333, 0.0, 0.2457], ["H", 0.1667, 0.1667, 0.2457], ["H", 0.3333, 0.5, 0.2457], ["H", 0.5, 0.8333, 0.2457], ["H", 0.5, 0.3333, 0.2457], ["H", 0.6667, 0.6667, 0.2457], ["H", 0.8333, 0.0, 0.2457], ["H", 0.6667, 0.1667, 0.2457], ["H", 0.8333, 0.5, 0.2457], ["H", 0.0, 0.8333, 0.2457], ["H", 0.0, 0.3333, 0.2457], ["N", 0.1583, 0.0264, 0.6648], ["O", 0.5179, 0.0115, 0.9657], ["Nb", 0.4045, 0.6471, 0.7377], ["Nb", 0.8071, 0.5046, 0.6323], ["O", 0.4381, 0.7861, 0.7701], ["Nb", 0.4802, 0.3126, 0.728], ["O", 0.1422, 0.3233, 0.9666], ["O", 0.6654, 0.8038, 0.9657], ["N", 0.5446, 0.7157, 0.7127], ["O", 0.1472, 0.9446, 0.714], ["O", 0.5064, 0.6753, 0.9157], ["O", 0.5118, 0.6465, 0.6581], ["O", 0.4515, 0.1358, 0.7147], ["N", 0.6684, 0.3422, 0.6085], ["Nb", 0.0174, 0.3466, 0.6311], ["O", 0.9747, 0.5041, 0.9655], ["O", 0.6849, 0.8593, 0.6066], ["N", 0.3082, 0.1555, 0.6072], ["O", 0.8231, 0.8692, 0.6632], ["O", 0.1729, 0.223, 0.8686], ["Nb", 0.4948, 0.8326, 0.808], ["Nb", 0.1846, 0.0347, 0.9391], ["O", 0.0331, 0.367, 0.9168], ["Nb", 0.3229, 0.0153, 0.6819], ["Nb", 0.6205, 0.6426, 0.939], ["O", 0.1913, 0.8508, 0.964], ["N", 0.2968, 0.2853, 0.7212], ["O", 0.1278, 0.053, 0.825], ["Nb", 0.6593, 0.8551, 0.8926], ["N", 0.1685, 0.516, 0.6532], ["Nb", 0.9304, 0.7613, 0.8851], ["O", 0.8979, 0.1554, 0.8311], ["O", 0.6741, 0.0299, 0.6501], ["O", 0.3469, 0.0171, 0.925], ["O", 0.4751, 0.5054, 0.6069], ["Nb", 0.4921, 0.4549, 0.7933], ["Nb", 0.6909, 0.6979, 0.8343], ["O", 0.8107, 0.3357, 0.6506], ["O", 0.5583, 0.0346, 0.8125], ["O", 0.8597, 0.8148, 0.8112], ["Nb", 0.3591, 0.5217, 0.6358], ["O", 0.324, 0.0304, 0.8615], ["Nb", 0.2581, 0.8336, 0.8645], ["Nb", 0.6904, 0.1206, 0.9368], ["O", 0.9663, 0.1718, 0.6517], ["N", 0.0645, 0.7601, 0.859], ["Nb", 0.1541, 0.0073, 0.6239], ["O", 0.4401, 0.5237, 0.7595], ["Nb", 0.1908, 0.33, 0.6979], ["O", 0.0197, 0.1358, 0.7051], ["O", 0.7224, 0.3022, 0.8571], ["O", 0.7763, 0.7829, 0.9138], ["Nb", 0.8222, 0.4797, 0.9409], ["Nb", 0.0153, 0.2223, 0.9353], ["Nb", 0.3521, 0.8486, 0.9366], ["O", 0.0209, 0.0035, 0.965], ["Nb", 0.6692, 0.6642, 0.6866], ["N", 0.9858, 0.9994, 0.6081], ["Nb", 0.8145, 0.9899, 0.6353], ["O", 0.841, 0.7755, 0.7081], ["O", 0.8081, 0.6317, 0.9647], ["O", 0.3371, 0.705, 0.9643], ["O", 0.3391, 0.776, 0.8339], ["O", 0.1692, 0.8369, 0.607], ["O", 0.6736, 0.3274, 0.9668], ["N", 0.7427, 0.593, 0.8646], ["N", 0.6466, 0.0073, 0.8704], ["O", 0.4986, 0.5057, 0.9668], ["O", 0.6421, 0.4823, 0.9211], ["Nb", 0.9339, 0.9938, 0.8311], ["O", 0.4767, 0.3227, 0.8708], ["O", 0.5038, 0.6356, 0.811], ["O", 0.5127, 0.0279, 0.6058], ["O", 0.9958, 0.6598, 0.6541], ["O", 0.0653, 0.8855, 0.9117], ["O", 0.3197, 0.1613, 0.9672], ["O", 0.603, 0.4862, 0.7089], ["O", 0.2261, 0.5025, 0.7177], ["O", 0.6867, 0.8927, 0.8205], ["O", 0.2984, 0.368, 0.6646], ["O", 0.5175, 0.3284, 0.7669], ["O", 0.6652, 0.5268, 0.8116], ["Nb", 0.1592, 0.6792, 0.6387], ["Nb", 0.0069, 0.9566, 0.6952], ["N", 0.9993, 0.5137, 0.6096], ["O", 0.9064, 0.5885, 0.9084], ["O", 0.8171, 0.0714, 0.9164], ["N", 0.1638, 0.3539, 0.6082], ["Nb", 0.7099, 0.1289, 0.8417], ["Nb", 0.6212, 0.1666, 0.6351], ["Nb", 0.6656, 0.412, 0.8818], ["O", 0.2746, 0.7635, 0.9013], ["O", 0.7062, 0.5557, 0.659], ["O", 0.5483, 0.923, 0.921], ["N", 0.8356, 0.1752, 0.9643], ["Nb", 0.2896, 0.1922, 0.8495], ["O", 0.8287, 0.6518, 0.6057], ["O", 0.838, 0.1776, 0.6059], ["O", 0.2878, 0.8388, 0.6651], ["O", 0.1569, 0.1715, 0.9212], ["O", 0.3278, 0.6657, 0.6091], ["O", 0.7284, 0.295, 0.9169], ["N", 0.8564, 0.8869, 0.8647], ["N", 0.4702, 0.1431, 0.6587], ["O", 0.3537, 0.322, 0.8167], ["O", 0.572, 0.7206, 0.8643]]}, "structure_after_r2scan": {"lattice_angstrom": [[9.228, 5.328, 0.0], [-9.228, 5.328, 0.0], [0.0, 0.0, 47.918]], "sites_fractional": [["Si", 0.0001, 0.5022, 0.5728], ["Si", 0.1684, 0.8339, 0.5711], ["Si", 0.9971, 0.0023, 0.5719], ["Si", 0.167, 0.3358, 0.572], ["Si", 0.3342, 0.6676, 0.5734], ["Si", 0.3302, 0.167, 0.5718], ["Si", 0.4969, 0.5005, 0.5721], ["Si", 0.6698, 0.8379, 0.5727], ["Si", 0.5026, 0.0051, 0.5717], ["Si", 0.6667, 0.3352, 0.572], ["Si", 0.8334, 0.6654, 0.5715], ["Si", 0.8342, 0.1696, 0.5715], ["C", 0.1684, 0.6676, 0.5595], ["C", 0.334, 0.0011, 0.5587], ["C", 0.1649, 0.1685, 0.5586], ["C", 0.3333, 0.5028, 0.5588], ["C", 0.5003, 0.8347, 0.5602], ["C", 0.4989, 0.3347, 0.5595], ["C", 0.6663, 0.6682, 0.5599], ["C", 0.8327, 0.0025, 0.5584], ["C", 0.668, 0.1695, 0.5584], ["C", 0.8339, 0.5006, 0.5584], ["C", 0.0005, 0.8347, 0.5592], ["C", 0.0003, 0.3361, 0.5589], ["Si", 0.167, 0.6665, 0.5196], ["Si", 0.3334, 0.0001, 0.5194], ["Si", 0.166, 0.167, 0.5194], ["Si", 0.3331, 0.5006, 0.5195], ["Si", 0.4999, 0.8332, 0.52], ["Si", 0.4997, 0.3335, 0.5197], ["Si", 0.6664, 0.6668, 0.5198], ["Si", 0.8333, 0.0005, 0.5193], ["Si", 0.6671, 0.1673, 0.5193], ["Si", 0.8335, 0.4996, 0.5194], ["Si", 0.0001, 0.8335, 0.5195], ["Si", 0.9998, 0.3338, 0.5195], ["C", 0.1667, 0.5, 0.5063], ["C", 0.3333, 0.8333, 0.5063], ["C", 0.1667, 1.0, 0.5063], ["C", 0.3333, 0.3333, 0.5063], ["C", 0.5, 0.6667, 0.5063], ["C", 0.5, 0.1667, 0.5063], ["C", 0.6667, 0.5, 0.5063], ["C", 0.8333, 0.8333, 0.5063], ["C", 0.6667, 1.0, 0.5063], ["C", 0.8333, 0.3333, 0.5063], ["C", 0.0, 0.6667, 0.5063], ["C", 0.0, 0.1667, 0.5063], ["Si", 0.1667, 0.5, 0.4668], ["Si", 0.3333, 0.8333, 0.4668], ["Si", 0.1667, 1.0, 0.4668], ["Si", 0.3333, 0.3333, 0.4668], ["Si", 0.5, 0.6667, 0.4668], ["Si", 0.5, 0.1667, 0.4668], ["Si", 0.6667, 0.5, 0.4668], ["Si", 0.8333, 0.8333, 0.4668], ["Si", 0.6667, 1.0, 0.4668], ["Si", 0.8333, 0.3333, 0.4668], ["Si", 0.0, 0.6667, 0.4668], ["Si", 0.0, 0.1667, 0.4668], ["C", 0.1667, 0.6667, 0.4536], ["C", 0.3333, 0.0, 0.4536], ["C", 0.1667, 0.1667, 0.4536], ["C", 0.3333, 0.5, 0.4536], ["C", 0.5, 0.8333, 0.4536], ["C", 0.5, 0.3333, 0.4536], ["C", 0.6667, 0.6667, 0.4536], ["C", 0.8333, 0.0, 0.4536], ["C", 0.6667, 0.1667, 0.4536], ["C", 0.8333, 0.5, 0.4536], ["C", 0.0, 0.8333, 0.4536], ["C", 0.0, 0.3333, 0.4536], ["Si", 0.1667, 0.6667, 0.4142], ["Si", 0.3333, 0.0, 0.4142], ["Si", 0.1667, 0.1667, 0.4142], ["Si", 0.3333, 0.5, 0.4142], ["Si", 0.5, 0.8333, 0.4142], ["Si", 0.5, 0.3333, 0.4142], ["Si", 0.6667, 0.6667, 0.4142], ["Si", 0.8333, 0.0, 0.4142], ["Si", 0.6667, 0.1667, 0.4142], ["Si", 0.8333, 0.5, 0.4142], ["Si", 0.0, 0.8333, 0.4142], ["Si", 0.0, 0.3333, 0.4142], ["C", 1.0, 0.5, 0.4012], ["C", 0.1667, 0.8333, 0.4012], ["C", 0.0, 0.0, 0.4012], ["C", 0.1667, 0.3333, 0.4012], ["C", 0.3333, 0.6667, 0.4012], ["C", 0.3333, 0.1667, 0.4012], ["C", 0.5, 0.5, 0.4012], ["C", 0.6667, 0.8333, 0.4012], ["C", 0.5, 1.0, 0.4012], ["C", 0.6667, 0.3333, 0.4012], ["C", 0.8333, 0.6667, 0.4012], ["C", 0.8333, 0.1667, 0.4012], ["Si", 1.0, 0.5, 0.3617], ["Si", 0.1667, 0.8333, 0.3617], ["Si", 0.0, 0.0, 0.3617], ["Si", 0.1667, 0.3333, 0.3617], ["Si", 0.3333, 0.6667, 0.3617], ["Si", 0.3333, 0.1667, 0.3617], ["Si", 0.5, 0.5, 0.3617], ["Si", 0.6667, 0.8333, 0.3617], ["Si", 0.5, 1.0, 0.3617], ["Si", 0.6667, 0.3333, 0.3617], ["Si", 0.8333, 0.6667, 0.3617], ["Si", 0.8333, 0.1667, 0.3617], ["C", 0.1667, 0.6667, 0.3486], ["C", 0.3333, 0.0, 0.3486], ["C", 0.1667, 0.1667, 0.3486], ["C", 0.3333, 0.5, 0.3486], ["C", 0.5, 0.8333, 0.3486], ["C", 0.5, 0.3333, 0.3486], ["C", 0.6667, 0.6667, 0.3486], ["C", 0.8333, 0.0, 0.3486], ["C", 0.6667, 0.1667, 0.3486], ["C", 0.8333, 0.5, 0.3486], ["C", 0.0, 0.8333, 0.3486], ["C", 0.0, 0.3333, 0.3486], ["H", 0.1667, 0.6667, 0.3262], ["H", 0.3333, 0.0, 0.3262], ["H", 0.1667, 0.1667, 0.3262], ["H", 0.3333, 0.5, 0.3262], ["H", 0.5, 0.8333, 0.3262], ["H", 0.5, 0.3333, 0.3262], ["H", 0.6667, 0.6667, 0.3262], ["H", 0.8333, 0.0, 0.3262], ["H", 0.6667, 0.1667, 0.3262], ["H", 0.8333, 0.5, 0.3262], ["H", 0.0, 0.8333, 0.3262], ["H", 0.0, 0.3333, 0.3262], ["Si", 0.9967, 0.4987, 0.0003], ["Si", 0.1702, 0.8329, 0.9988], ["Si", 0.0025, 0.9982, 0.9992], ["Si", 0.1636, 0.3305, 0.0002], ["Si", 0.3335, 0.6694, 0.9987], ["Si", 0.3321, 0.1651, 0.0008], ["Si", 0.497, 0.4966, 0.0011], ["Si", 0.6671, 0.8262, 0.9991], ["Si", 0.5044, 0.0004, 0.0001], ["Si", 0.6653, 0.3301, 0.0014], ["Si", 0.829, 0.6591, 0.9998], ["Si", 0.8345, 0.1661, 0.0], ["C", 0.1658, 0.6653, 0.0122], ["C", 0.3355, 0.9986, 0.0128], ["C", 0.1657, 0.1652, 0.0136], ["C", 0.3308, 0.5002, 0.0122], ["C", 0.5021, 0.8321, 0.0124], ["C", 0.4986, 0.3309, 0.0134], ["C", 0.6662, 0.6625, 0.0136], ["C", 0.8339, 0.997, 0.0118], ["C", 0.6677, 0.1649, 0.0135], ["C", 0.8317, 0.4975, 0.014], ["C", 0.9996, 0.829, 0.0114], ["C", 0.999, 0.3334, 0.0132], ["Si", 0.1665, 0.6665, 0.0521], ["Si", 0.3337, 0.9995, 0.0523], ["Si", 0.1662, 0.1663, 0.0526], ["Si", 0.3325, 0.5004, 0.0521], ["Si", 0.5004, 0.8329, 0.0521], ["Si", 0.4996, 0.3328, 0.0527], ["Si", 0.6669, 0.6661, 0.0527], ["Si", 0.8334, 0.9993, 0.0519], ["Si", 0.6668, 0.166, 0.0527], ["Si", 0.833, 0.4998, 0.0529], ["Si", 0.9998, 0.8323, 0.0519], ["Si", 0.9996, 0.3334, 0.0525], ["C", 0.1667, 0.5, 0.0656], ["C", 0.3333, 0.8333, 0.0656], ["C", 0.1667, 1.0, 0.0656], ["C", 0.3333, 0.3333, 0.0656], ["C", 0.5, 0.6667, 0.0656], ["C", 0.5, 0.1667, 0.0656], ["C", 0.6667, 0.5, 0.0656], ["C", 0.8333, 0.8333, 0.0656], ["C", 0.6667, 1.0, 0.0656], ["C", 0.8333, 0.3333, 0.0656], ["C", 0.0, 0.6667, 0.0656], ["C", 0.0, 0.1667, 0.0656], ["Si", 0.1667, 0.5, 0.1051], ["Si", 0.3333, 0.8333, 0.1051], ["Si", 0.1667, 1.0, 0.1051], ["Si", 0.3333, 0.3333, 0.1051], ["Si", 0.5, 0.6667, 0.1051], ["Si", 0.5, 0.1667, 0.1051], ["Si", 0.6667, 0.5, 0.1051], ["Si", 0.8333, 0.8333, 0.1051], ["Si", 0.6667, 1.0, 0.1051], ["Si", 0.8333, 0.3333, 0.1051], ["Si", 0.0, 0.6667, 0.1051], ["Si", 0.0, 0.1667, 0.1051], ["C", 0.1667, 0.6667, 0.1183], ["C", 0.3333, 0.0, 0.1183], ["C", 0.1667, 0.1667, 0.1183], ["C", 0.3333, 0.5, 0.1183], ["C", 0.5, 0.8333, 0.1183], ["C", 0.5, 0.3333, 0.1183], ["C", 0.6667, 0.6667, 0.1183], ["C", 0.8333, 0.0, 0.1183], ["C", 0.6667, 0.1667, 0.1183], ["C", 0.8333, 0.5, 0.1183], ["C", 0.0, 0.8333, 0.1183], ["C", 0.0, 0.3333, 0.1183], ["Si", 0.1667, 0.6667, 0.1576], ["Si", 0.3333, 0.0, 0.1576], ["Si", 0.1667, 0.1667, 0.1576], ["Si", 0.3333, 0.5, 0.1576], ["Si", 0.5, 0.8333, 0.1576], ["Si", 0.5, 0.3333, 0.1576], ["Si", 0.6667, 0.6667, 0.1576], ["Si", 0.8333, 0.0, 0.1576], ["Si", 0.6667, 0.1667, 0.1576], ["Si", 0.8333, 0.5, 0.1576], ["Si", 0.0, 0.8333, 0.1576], ["Si", 0.0, 0.3333, 0.1576], ["C", 1.0, 0.5, 0.1707], ["C", 0.1667, 0.8333, 0.1707], ["C", 0.0, 0.0, 0.1707], ["C", 0.1667, 0.3333, 0.1707], ["C", 0.3333, 0.6667, 0.1707], ["C", 0.3333, 0.1667, 0.1707], ["C", 0.5, 0.5, 0.1707], ["C", 0.6667, 0.8333, 0.1707], ["C", 0.5, 1.0, 0.1707], ["C", 0.6667, 0.3333, 0.1707], ["C", 0.8333, 0.6667, 0.1707], ["C", 0.8333, 0.1667, 0.1707], ["Si", 1.0, 0.5, 0.2102], ["Si", 0.1667, 0.8333, 0.2102], ["Si", 0.0, 0.0, 0.2102], ["Si", 0.1667, 0.3333, 0.2102], ["Si", 0.3333, 0.6667, 0.2102], ["Si", 0.3333, 0.1667, 0.2102], ["Si", 0.5, 0.5, 0.2102], ["Si", 0.6667, 0.8333, 0.2102], ["Si", 0.5, 1.0, 0.2102], ["Si", 0.6667, 0.3333, 0.2102], ["Si", 0.8333, 0.6667, 0.2102], ["Si", 0.8333, 0.1667, 0.2102], ["C", 0.1667, 0.6667, 0.2233], ["C", 0.3333, 0.0, 0.2233], ["C", 0.1667, 0.1667, 0.2233], ["C", 0.3333, 0.5, 0.2233], ["C", 0.5, 0.8333, 0.2233], ["C", 0.5, 0.3333, 0.2233], ["C", 0.6667, 0.6667, 0.2233], ["C", 0.8333, 0.0, 0.2233], ["C", 0.6667, 0.1667, 0.2233], ["C", 0.8333, 0.5, 0.2233], ["C", 0.0, 0.8333, 0.2233], ["C", 0.0, 0.3333, 0.2233], ["H", 0.1667, 0.6667, 0.2457], ["H", 0.3333, 0.0, 0.2457], ["H", 0.1667, 0.1667, 0.2457], ["H", 0.3333, 0.5, 0.2457], ["H", 0.5, 0.8333, 0.2457], ["H", 0.5, 0.3333, 0.2457], ["H", 0.6667, 0.6667, 0.2457], ["H", 0.8333, 0.0, 0.2457], ["H", 0.6667, 0.1667, 0.2457], ["H", 0.8333, 0.5, 0.2457], ["H", 0.0, 0.8333, 0.2457], ["H", 0.0, 0.3333, 0.2457], ["N", 0.1651, 0.0158, 0.6653], ["O", 0.5195, 0.0056, 0.9652], ["Nb", 0.409, 0.6218, 0.7386], ["Nb", 0.8159, 0.5009, 0.6314], ["O", 0.4425, 0.7603, 0.7707], ["Nb", 0.5091, 0.2982, 0.7263], ["O", 0.1451, 0.3215, 0.9665], ["O", 0.666, 0.7999, 0.9654], ["N", 0.5539, 0.685, 0.7141], ["O", 0.1689, 0.9355, 0.7147], ["O", 0.5064, 0.662, 0.9157], ["O", 0.516, 0.6372, 0.6583], ["O", 0.477, 0.1187, 0.7138], ["N", 0.6754, 0.3386, 0.608], ["Nb", 0.0225, 0.3421, 0.6314], ["O", 0.9746, 0.5013, 0.9658], ["O", 0.6879, 0.8553, 0.6067], ["N", 0.3064, 0.1466, 0.6071], ["O", 0.8213, 0.8595, 0.6638], ["O", 0.1935, 0.2312, 0.8682], ["Nb", 0.4976, 0.8085, 0.8085], ["Nb", 0.1842, 0.0258, 0.9397], ["O", 0.0365, 0.358, 0.9161], ["Nb", 0.3393, 0.01, 0.6813], ["Nb", 0.6206, 0.6328, 0.9398], ["O", 0.1905, 0.8464, 0.9642], ["N", 0.3272, 0.272, 0.7174], ["O", 0.129, 0.0366, 0.8279], ["Nb", 0.6562, 0.8334, 0.8921], ["N", 0.172, 0.5113, 0.6531], ["Nb", 0.9331, 0.7425, 0.8864], ["O", 0.8991, 0.1382, 0.8311], ["O", 0.6784, 0.0253, 0.6498], ["O", 0.3444, 0.0075, 0.9247], ["O", 0.4781, 0.5002, 0.6064], ["Nb", 0.5063, 0.4329, 0.7928], ["Nb", 0.6985, 0.6798, 0.8341], ["O", 0.8171, 0.3325, 0.6501], ["O", 0.5605, 0.0104, 0.8119], ["O", 0.8664, 0.7964, 0.8116], ["Nb", 0.3657, 0.5166, 0.6356], ["O", 0.3273, 0.011, 0.8616], ["Nb", 0.2628, 0.8162, 0.8649], ["Nb", 0.695, 0.1075, 0.9358], ["O", 0.9714, 0.165, 0.6518], ["N", 0.0683, 0.7447, 0.8602], ["Nb", 0.1553, 0.9997, 0.6241], ["O", 0.4387, 0.4966, 0.7606], ["Nb", 0.2058, 0.3095, 0.6972], ["O", 0.0364, 0.1216, 0.7066], ["O", 0.726, 0.2851, 0.8568], ["O", 0.7763, 0.7728, 0.9138], ["Nb", 0.8172, 0.4708, 0.9424], ["Nb", 0.0198, 0.2168, 0.9356], ["Nb", 0.3545, 0.8423, 0.9372], ["O", 0.0205, 0.001, 0.965], ["Nb", 0.6832, 0.6568, 0.6862], ["N", 0.9878, 0.9945, 0.6082], ["Nb", 0.8179, 0.9817, 0.6357], ["O", 0.8587, 0.7594, 0.7069], ["O", 0.8082, 0.6295, 0.9647], ["O", 0.3361, 0.6982, 0.9645], ["O", 0.3423, 0.7551, 0.8341], ["O", 0.1702, 0.8333, 0.6065], ["O", 0.6708, 0.328, 0.9673], ["N", 0.7457, 0.5762, 0.8646], ["N", 0.6454, 0.9873, 0.8694], ["O", 0.4956, 0.4993, 0.9672], ["O", 0.644, 0.4769, 0.9219], ["Nb", 0.9334, 0.9756, 0.8318], ["O", 0.4849, 0.3024, 0.8719], ["O", 0.5127, 0.613, 0.8113], ["O", 0.5146, 0.0257, 0.6055], ["O", 0.0042, 0.6599, 0.6532], ["O", 0.0608, 0.8691, 0.9131], ["O", 0.3195, 0.1566, 0.967], ["O", 0.6293, 0.4733, 0.7087], ["O", 0.2376, 0.4774, 0.7179], ["O", 0.6932, 0.873, 0.8199], ["O", 0.3009, 0.3565, 0.6622], ["O", 0.5397, 0.3179, 0.7657], ["O", 0.6797, 0.5114, 0.8109], ["Nb", 0.1663, 0.6742, 0.6376], ["Nb", 0.0259, 0.9436, 0.6965], ["N", 0.0035, 0.5086, 0.6093], ["O", 0.8998, 0.5646, 0.9076], ["O", 0.8217, 0.0647, 0.9159], ["N", 0.1639, 0.348, 0.6078], ["Nb", 0.7112, 0.1107, 0.841], ["Nb", 0.6285, 0.1629, 0.6341], ["Nb", 0.6745, 0.395, 0.8823], ["O", 0.277, 0.7526, 0.9021], ["O", 0.7097, 0.5459, 0.6582], ["O", 0.548, 0.91, 0.9207], ["N", 0.8355, 0.1727, 0.964], ["Nb", 0.298, 0.1799, 0.8503], ["O", 0.8325, 0.6472, 0.6055], ["O", 0.8394, 0.1734, 0.6061], ["O", 0.3011, 0.8369, 0.6633], ["O", 0.1541, 0.1579, 0.9203], ["O", 0.3292, 0.6618, 0.6087], ["O", 0.7253, 0.2837, 0.9171], ["N", 0.8558, 0.8682, 0.8649], ["N", 0.479, 0.1449, 0.6579], ["O", 0.3704, 0.2968, 0.8162], ["O", 0.5724, 0.7021, 0.8637]]}, "definitions": "The barrier for holes is the channel's valence edge less the insulator's, and that for electrons is the insulator's conduction edge less the channel's. By our own rule, the glass's valence edge passes over one filled level for every 20 anions, which in oxides usually puts it 0.2 to 0.7 eV under the highest, and with nitrogen can put it further. Its conduction edge passes over up to as many empty levels that are spread over fewer than ten atoms.", "run_times": ["r²SCAN and HSE06 on the channel's crystal (8 atoms): 8 s on 16 vCPUs (Intel Xeon).", "melt, quench and vibrations of the glass with PET-MAD, 6 runs (101 atoms): 862 to 1,415 s each on 4 vCPUs (AMD EPYC, Intel Xeon).", "r²SCAN relaxation of the glass in the DFT code, 6 runs (101 atoms): 266 to 658 s each on 16 vCPUs (AMD EPYC).", "levels of the glass in the DFT code, once with HSE06 and twice with dielectric-dependent PBE0, 6 runs (101 atoms): 251 to 495 s each on 16 vCPUs (AMD EPYC, Intel Xeon).", "melt and quench of the insulator on the channel with PET-MAD, 10 runs (274 atoms): 786 to 1,863 s each on 16 vCPUs (AMD EPYC, Intel Xeon).", "r²SCAN relaxation of the stack in the DFT code, 10 runs (370 atoms): 234 to 941 s each on 16 vCPUs (AMD EPYC, Intel Xeon)."]}